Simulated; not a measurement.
{"formula": "Li2WO4", "space_group": "R-3", "property": "relaxed structure and ground state", "method": {"name": "PBE+U (U = 6.2 eV on W)", "program": "dft", "in_general": "The crystal is relaxed with density functional theory in a plane-wave PAW code, using PBE+U, with spin. That is PBE, a GGA functional, with Dudarev's U of 2.4 eV on V, 2.8 eV on Cr, 3.9 eV on Mn, 3.5 eV on Fe, 3.32 eV on Co, 6.2 eV on Ni, 4.38 eV on Mo and 6.2 eV on W. DFT starts from a learned potential's guess (PET-MAD or PET-OMat) where that lies near the starting structure, and from the starting structure too where the guess goes far. A few collinear magnetic orders are tried wherever a moment survives, and the relaxation keeps the starting symmetry unless such an order, or an order of the orbitals, lowers it. All this is at 0 K, for perfectly ordered crystals, without zero-point energy, spin–orbit coupling or long-range dispersion forces. Each U acts on the metal's d orbitals, made orthogonal to its neighbours' orbitals. The values are those that Wang et al. use (2021, Sci. Rep. 11, 15496), but we refitted V's, Cr's and Fe's to measured enthalpies, since theirs act on other orbitals and are too strong on these. With a U the d electrons can settle in several states. So where a magnetic ion's electrons have a choice of orbitals, or a magnet has little or no gap, the DFT code searches for the lowest state within the cell. Where its orbitals have less symmetry than the crystal, the atoms are free to follow.", "caveats": ["The reference energies of O₂, F₂, Cl₂ and each metal with a U, and most values of U, were fitted to measured formation enthalpies, which may have included this crystal's."]}, "structure": {"cell": {"a": 14.557, "c": 9.698}, "sites": [["Li", "18f", 0.0173, 0.2103, 0.4137], ["Li", "18f", 0.0213, 0.2136, 0.0851], ["W", "18f", 0.0176, 0.2132, 0.7496], ["O", "18f", 0.0006, 0.327, 0.7482], ["O", "18f", 0.0878, 0.2138, 0.9028], ["O", "18f", 0.0854, 0.2116, 0.5958], ["O", "18f", 0.0969, 0.2084, 0.2492]], "relaxed_in": "PBE+U (U = 6.2 eV on W)", "starting_structure": "a measured one from the Crystallography Open Database", "before_relaxation": {"space_group": "R-3", "cell": {"a": 14.361, "c": 9.602}, "sites": [["Li", "18f", 0.014, 0.205, 0.409], ["Li", "18f", 0.027, 0.214, 0.089], ["W", "18f", 0.0204, 0.2157, 0.7493], ["O", "18f", 0.001, 0.3285, 0.7498], ["O", "18f", 0.0909, 0.2147, 0.9007], ["O", "18f", 0.097, 0.2205, 0.5972], ["O", "18f", 0.0995, 0.2112, 0.25]]}}, "values": {"volume_Å3_per_atom": 14.13, "density_g_per_cm3": 4.4, "formation_energy_eV_per_atom": -2.382, "band_gap_eV": 5.2, "least_direct_gap_eV": 5.25, "magnetic_order": "none"}, "measured": ["Measured at an unlisted temperature: a = 14.361 Å and c = 9.602 Å (Zachariasen and Plettinger, Acta Crystallographica 14, 229, 1961; COD 2310515). The relaxed volume is 3.8% larger. In the measured cell, the relaxed fractional coordinates put every atom within 0.16 Å of its measured place."], "notes_on_the_results": {"notes": ["Relaxed Li₂WO₄: space group R-3, 42 atoms in the primitive cell, 14.13 Å³ per atom, 4.40 g/cm³", "Neighbours: Li1 and Li2 have 4 O at 1.96 to 2.02 Å [LiO₄ tetrahedron, angles 102 to 116°]. W has 4 O (2 at 1.79 and 2 at 1.80 Å) [WO₄ tetrahedron]. O1, O2, O3 and O4 have 1 W at 1.79 to 1.80 Å and 2 Li at 1.96 to 2.02 Å. The shortest Li–Li distance is 3.19 Å and Li–W 3.25 Å.", "Formation energy: −2.382 eV per atom, from bcc Li (space group Im-3m), W's fitted energy and O₂'s fitted energy.", "Magnetism: no moments survive from a start with parallel spins.", "Occupations of the d shells' natural orbitals, out of 1 for each spin, with U = 6.2 eV on W: W, 0.38, 0.37 × 3, 0.36 in both spins.", "Band gap (PBE+U): 5.20 eV, indirect, from Γ to a point near k = (0.01, 0.96, 0.02). The least direct gap is 5.25 eV, at Γ. Here k is in the reciprocal axes of the conventional cell."]}, "run_times": {"this_calculation": ["The learned potential PET-MAD, first guess at the structure, which DFT may not use (42 atoms): 15 s on 4 vCPUs (AMD EPYC).", "PBE+U single point, 2 runs (42 atoms): 13 s (3×3×3 k-mesh, spin-polarised) and 25 s (4×4×4 k-mesh) on 16 vCPUs.", "PBE+U relaxation (42 atoms, 3×3×3 k-mesh, 6 steps): 15 s on 16 vCPUs (AMD EPYC).", "PBE+U single point with band energies, 3 runs (42 atoms, 4×4×4 k-mesh): from 13 s (bands at 48 k-points) to 18 s (bands at 38 k-points) on 16 vCPUs (AMD EPYC), summing to 45 s.", "Together these used 27 vCPU-minutes."]}}